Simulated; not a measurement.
{"formula": "Ag5SbO5", "space_group": "C2/m", "property": "band gap under pressure", "method": {"name": "r²SCAN, from cells of slightly less and more volume with the shape and atoms relaxed, at 0 K", "program": "dft", "known_error": "In our tests of r²SCAN on nine mostly stiff crystals without moments, the gap's dE/d ln V was on average 1.0 eV from the measured one and its dE/dP 7 meV per GPa, though a soft crystal's error per GPa can be many times that."}, "notes": ["The slopes leave out spin–orbit coupling, which can change them.", "The remaining notes are on the crystal's structure and ground state.", "r²SCAN puts Cu's and Ag's filled d levels too high, so such a compound's gap is typically 0.8 to 1.5 eV too narrow, and can close."], "caution": "Some of these results are doubtful; see the notes after them.", "structure": {"cell": {"a": 12.158, "b": 4.033, "c": 6.967, "beta": 112.46}, "sites": [["Ag", "2a", 0, 0, 0], ["Ag", "4i", 0.3118, 0, 0.6699], ["Ag", "4i", 0.3521, 0, 0.0968], ["Sb", "2c", 0, 0, 0.5], ["O", "2d", 0, 0.5, 0.5], ["O", "4i", 0.0972, 0, 0.3242], ["O", "4i", 0.1479, 0, 0.755]], "relaxed_in": "r²SCAN", "starting_structure": "a calculated one from the Alexandria database"}, "values": {"gap_slope_with_pressure_meV_per_GPa": -13.0, "gap_slope_with_log_volume_eV": 1.09, "least_direct_gap_slope_with_log_volume_eV": 2.08, "hydrostatic_bulk_modulus_GPa": 84.3}, "ground_state": {"method": "r²SCAN", "program": "dft", "energy_above_hull_meV_per_atom": 41, "band_gap_eV": 0.34, "band_gap_with_spin_orbit_eV": 0.27, "magnetic_order": "none"}, "notes_on_the_results": {"notes": ["With 1% less and more volume (steps of 0.01 in ln V), and the shape and atoms relaxed, the pressure changes by +0.86 and −0.82 GPa, which is a bulk modulus of 84.3 GPa. Each 1% of volume changes a by 0.57%, b by −0.08% and c by −0.16%, and the angles too.", "The r²SCAN gap changes by −12 meV when squeezed and by +9 meV when stretched, so dE/d ln V is 1.09 eV and dE/dP is −13.0 meV per GPa.", "The least direct gap changes by −20 meV when squeezed and by +22 meV when stretched, so its dE/d ln V is 2.08 eV and its dE/dP is −24.7 meV per GPa.", "In this method a strain lowers the structure's energy, so it is mechanically unstable, and these results are for it with its symmetry kept."]}, "run_times": {"this_property": ["r²SCAN relaxation in a fixed cell, 7 runs (11 atoms, 270 k-points): from 13 s (1 step) to 29 s (3 steps) on 16 vCPUs (Intel Xeon), summing to 2.4 min.", "r²SCAN single point with band energies, 2 runs (11 atoms, 160 k-points): 26 s (bands at 65 k-points) and 28 s (bands at 75 k-points) on 4 vCPUs (Intel Xeon).", "r²SCAN single point with band energies (11 atoms, 160 k-points, bands at 75 k-points): 10 s on 16 vCPUs (Intel Xeon).", "Together these used 45 vCPU-minutes."]}}